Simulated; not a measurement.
{"material": "amorphous Hf₅₅Nb₄₅ oxide", "nominal_atomic_percent": {"Hf": 17.05, "Nb": 13.95, "O": 68.99}, "how_its_cells_were_made": "The learned potential PET-MAD-S 1.6 cooled 6 melts of about 100 atoms (starting temperature 4300 to 4400 K) at 94 to 98 K/ps, with its pressure corrected to DFT's, to 45% of their starting temperature, and then to 300 K in a few ps. VASP, in r²SCAN+rVV10 without spin, then relaxed each glass's atoms and volume at 0 K. Springs kept the hot anions from pairing. So fast a quench leaves more disorder than a real glass has, and the composition may really crystallise or unmix.", "cells": 6, "density": {"method": "The volume that VASP's r²SCAN+rVV10 gave after the learned potential's quench.", "known_error": "It was 4% from the measured density (root mean square) in 45 oxide glasses and dense films.", "g_per_cm3": 6.98}, "thermal_conductivity": {"method": "Calculated by the harmonic theory of Allen and Feldman, in r²SCAN+rVV10 without spin, by our plane-wave PAW DFT code. That relaxed each cell's atoms again at its volume, to 0.003 eV/Å, and found its force constants by perturbation theory, at 500 eV and Γ. They were interpolated to 4×4×4 wavevectors, with the long-ranged forces of the Born charges. A mode's diffusivity sums its couplings to the others by the heat flux, and we gave that sum's delta function a Gaussian's standard deviation of 1.1 to 1.2 meV, which is four spacings of the lower half of the modes. The modes have Bose–Einstein statistics, and the structure is frozen at every temperature. Anharmonicity, the long free paths of sound waves, any electrons' heat and a film's interfaces are left out.", "known_error": "It usually reads low, and it failed its check on films. For about 55 bulk oxide glasses at room temperature, it gave a median 0.8 of the measured value, and 0.65 to 1.1 for eight in ten. About a quarter of those were measured as diffusivities, which we multiplied by our own heat capacities. For 19 oxide and nitride films the median was 0.8 too, but that range was 0.5 to 1.6, and it predicted the changes between one laboratory's films no better than assuming none. In–Zn and In–Ga–Zn oxides read 0.45 to 0.75, and no oxide of Hf or Zr could be checked. Other temperatures are nearly unchecked, and the cold values can be much lower still, as Si₃N₄'s was at 100 K.", "numerical_tests": "In tests on three to fourteen oxide cells each, other k-points, a higher cutoff or HSE06 moved the value at 300 K by under 2%. Twice the atoms moved Al₂O₃'s by 2%, and SiO₂'s by −1 ± 8%. VASP's force constants, with our own sum, agreed within 3% in two cells.", "cautions": ["Some of these results are doubtful; see the notes after them."], "at_300_k_w_per_m_k": 0.8, "its_standard_error_over_the_cells": 0.02, "by_cell_at_300_k_w_per_m_k": {"1": 0.755, "2": 0.873, "3": 0.808, "4": 0.787, "5": 0.821, "6": 0.753}, "thermal_diffusivity_at_300_k_mm2_per_s": 0.334, "by_temperature_w_per_m_k": {"100 K": 0.389, "150 K": 0.54, "200 K": 0.654, "250 K": 0.738, "300 K": 0.8, "400 K": 0.879, "500 K": 0.925, "600 K": 0.953}, "notes_on_the_results": {"cautions": ["In cell 1, some interpolated modes away from Γ are imaginary, and are left out."]}}, "minimum_thermal_conductivity": {"method": "Cahill and Pohl's formula, for comparison, with the speeds of sound from Voigt's averages of VASP's r²SCAN+rVV10 elastic constants. For those a learned potential proposed how the ions follow a strain.", "known_error": "For about 75 oxides and nitrides, the value at 300 K was a median 1.0 times the measured one, and 0.7 to 1.6 for eight in ten. Such cells' Young's moduli average about a fifth under the measured ones, so the speeds are probably a tenth low.", "longitudinal_and_transverse_speeds_km_per_s": [4.78, 2.56], "at_300_k_w_per_m_k": 0.9, "at_high_temperature_w_per_m_k": 1.0}, "thermodynamics": {"method": "Our harmonic sums over the same r²SCAN+rVV10 modes of our DFT code, at constant volume.", "known_error": "They weren't checked against measurements. They leave out anharmonicity, expansion, the glass transition and the configurational entropy.", "heat_capacity_j_per_g_k": {"100 K": 0.142, "150 K": 0.214, "200 K": 0.27, "250 K": 0.311, "300 K": 0.343, "400 K": 0.383, "500 K": 0.406, "600 K": 0.42}, "vibrational_entropy_at_300_k_j_per_k_and_mole_of_atoms": 19.7, "zero_point_energy_mev_per_atom": 70.0}, "vibrations": {"method": "Our sums over the same harmonic r²SCAN+rVV10 modes and Allen–Feldman diffusivities of our DFT code, with the cells pooled. A participation ratio is 1 where all atoms share a mode's energy equally.", "known_error": "They weren't checked against measurements. In four cells of various glasses, VASP's wavenumbers agreed within about 5 cm⁻¹ (root mean square). So small a cell describes the lowest band poorly, and overstates a localised mode's participation ratio.", "columns": ["per cent of the modes", "their mean diffusivity in mm²/s", "per cent of the conductivity at 300 K", "their mean participation ratio at Γ", "per cent of the infrared intensity at Γ, by the Born charges of every cell"], "by_wavenumber_per_cm": {"0 to 50": [1.8, 0.815, 5.8, 0.2, 0.2], "50 to 100": [7.3, 0.476, 13.8, 0.23, 0.8], "100 to 150": [9.3, 0.385, 13.9, 0.28, 2.0], "150 to 200": [9.0, 0.338, 11.5, 0.37, 3.9], "200 to 250": [8.8, 0.3, 9.6, 0.4, 5.9], "250 to 300": [7.9, 0.29, 8.0, 0.39, 9.2], "300 to 350": [7.3, 0.304, 7.3, 0.38, 9.8], "350 to 400": [7.2, 0.294, 6.5, 0.36, 9.2], "400 to 450": [6.7, 0.257, 4.9, 0.34, 8.5], "450 to 500": [6.1, 0.262, 4.2, 0.29, 9.0], "500 to 550": [5.2, 0.261, 3.3, 0.26, 8.2], "550 to 600": [4.5, 0.263, 2.6, 0.24, 7.3], "600 to 650": [4.4, 0.295, 2.6, 0.26, 7.6], "650 to 700": [3.6, 0.311, 2.0, 0.27, 7.5], "700 to 750": [2.4, 0.308, 1.2, 0.25, 3.6], "750 to 800": [2.5, 0.329, 1.2, 0.25, 2.3], "800 to 850": [2.5, 0.284, 0.9, 0.22, 2.1], "850 to 900": [2.0, 0.222, 0.5, 0.12, 1.9], "900 to 950": [1.0, 0.159, 0.2, 0.09, 0.9], "950 to 1000": [0.3, 0.033, 0.0, 0.04, 0.2]}}, "dielectric_response": {"method": "Perturbation theory in r²SCAN+rVV10 by our DFT code, on a shifted 2×2×2 mesh, with the ions' part from the harmonic modes at Γ. One soft mode can dominate that part in a cell, so these are medians over every cell.", "known_error": "These weren't themselves checked against measurements. In 356 oxide cells both constants were a median 2% above those of a method in VASP, whose static constant erred by about 25% against measured oxides. That one was 1.6 to 1.8 times too high for five of nine films with much La or Zr, and only 0.4 to 0.6 of the four highest measured constants, those of Nb₂O₅, SrTa₂O₆, LaLuO₃ and a bismuth borate.", "electronic_dielectric_constant": 4.58, "static_dielectric_constant": 23.7, "mean_born_charges_e": {"Hf": 5.28, "Nb": 5.99, "O": -2.51}}, "run_times": ["r²SCAN+rVV10 relaxation, perturbation theory with a field and Allen–Feldman sums in our DFT code, 6 runs (100 atoms): 626 to 876 s each on 16 vCPUs (AMD EPYC)."]}